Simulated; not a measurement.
{"formula": "NiPtCuGa", "space_group": "Pmmm", "property": "plasma frequency and Fermi velocity", "method": {"name": "r²SCAN", "program": "The DFT code and BoltzTraP2 26.3.1", "known_error": "In our tests on 28 metals, its plasma frequencies missed the measured ones by 13% in the median and were mostly too high, most of all in the magnets Fe and FeSn, at 1.7 and 2.6 times the measured."}, "notes": ["BoltzTraP2 interpolated the bands from 11358 irreducible k-points. The sums over the Fermi surface are at 300 K, without spin–orbit coupling. The plasma frequency is Drude's, unscreened. All electrons are taken to have one mean free path λ, which isn't calculated. Correlations that make electrons heavier are left out."], "structure": {"cell": {"a": 3.561, "b": 3.777, "c": 3.785}, "sites": [["Ni", "1a", 0, 0, 0], ["Pt", "1g", 0, 0.5, 0.5], ["Cu", "1d", 0.5, 0, 0.5], ["Ga", "1f", 0.5, 0.5, 0]], "relaxed_in": "r²SCAN", "starting_structure": "a calculated one from the Alexandria database"}, "values": {"plasma_frequency_eV": 4.12, "rms_fermi_velocity_1e5_m_per_s": 5.46, "resistivity_times_mean_free_path_1e-16_ohm_m2": 16.7, "lowest_plasma_frequency_eV": 3.4, "highest_plasma_frequency_eV": 4.9, "resistivity_times_mean_free_path_along_best_axis_1e-16_ohm_m2": 13.1, "resistivity_times_mean_free_path_along_worst_axis_1e-16_ohm_m2": 22.4}, "ground_state": {"method": "r²SCAN", "program": "dft", "energy_above_hull_meV_per_atom": 0, "magnetic_order": "none"}, "notes_on_the_results": {"notes": ["The plasma frequency is 4.90 eV along a, 3.91 along c and 3.40 along b, with a root mean square of 4.12. On their own k-mesh, these sums have 0.28 states per eV and atom at the Fermi level.", "The resistivity times λ is 13.1 × 10⁻¹⁶ Ω m² along a, 17.1 along c and 22.4 along b, with a harmonic mean of 16.7."]}, "run_times": {"this_property": ["r²SCAN single point with band energies, 6 runs (4 atoms, 896 k-points): from 12 s (bands at 320 k-points) to 18 s (bands at 595 k-points) on 4 vCPUs (AMD EPYC), summing to 88 s.", "r²SCAN single point with band energies, 9 runs (4 atoms, 896 k-points): from 10 s (bands at 1,539 k-points) to 15 s (bands at 1,893 k-points) on 16 vCPUs (AMD EPYC), summing to 1.9 min.", "BoltzTraP2, band interpolation and Boltzmann transport, 3 runs (4 atoms, 4 bands): from 7 s (244 irreducible k-points) to 17 s (1,539 irreducible k-points) on 4 vCPUs (Intel Xeon), summing to 33 s.", "BoltzTraP2, band interpolation and Boltzmann transport, 2 runs (4 atoms, 4 bands): 57 s (4,238 irreducible k-points) and 8.1 min (11,358 irreducible k-points) on 32 vCPUs (Intel Xeon).", "Together these used 5.4 vCPU-hours."]}}